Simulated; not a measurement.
{"series": "Guests making the same hops into vacancies of amorphous Ni₅₀Zr₅₀: hop 4, between sites of Ni", "what_changes": "the guest", "about": "These values are gathered from the members' own records, and the series may have further members that aren't given here. A pair of members is compared in the methods that have both. The methods disagree on it if two put it in opposite orders, each by more than any stated margin, and it's otherwise too close to tell if one is within that margin. Signs are counted likewise. A percentage is null where the mean size is within the margin. Agreement between methods doesn't show that they're right.", "quantities": [{"quantity": "the energy of putting the guest on that site, against both elements, in eV", "methods_and_checks": ["Plane-wave PAW DFT, on paths that a learned potential proposed, in cells of 100 to 120 atoms that learned potentials quenched. The other methods are single points on them, and PBEsol's and RPBE's are scaled to their own volumes. This missed its check. In 14 cases in glasses of metals alone, changes between guests in the main method's mean activation over the host's own atom were set against those in measured activation energies of diffusion (Hahn et al., 1987; Dörner and Mehrer, 1991; Sharma et al., 1994; Faupel et al., 2003). They were off by a mean of 0.28 eV, or 99% of their measured size, and 3 of the 6 over 0.3 eV had the right sign. No barrier, binding, substitution energy or vacancy's energy was checked by itself. Sites differ, and one guest's barriers in one host scatter by a median 60% of their mean."], "members": [{"member": "Li", "r²SCAN": 1.94, "PBEsol": 1.94, "RPBE": 1.88}, {"member": "Be", "r²SCAN": 0.97, "PBEsol": 1.01, "RPBE": 0.98}, {"member": "B", "r²SCAN": 0.1, "PBEsol": 0.19, "RPBE": 0.25}, {"member": "Na", "r²SCAN": 3.44, "PBEsol": 3.38, "RPBE": 3.35}, {"member": "Mg", "r²SCAN": 2.17, "PBEsol": 2.1, "RPBE": 2.03}, {"member": "Al", "r²SCAN": 0.53, "PBEsol": 0.57, "RPBE": 0.52}, {"member": "Si", "r²SCAN": -0.62, "PBEsol": -0.67, "RPBE": -0.54}, {"member": "P", "r²SCAN": -2.11, "PBEsol": -2.03, "RPBE": -1.78}, {"member": "V", "r²SCAN": 1.52, "PBEsol": 1.6, "RPBE": 1.56}, {"member": "Cr"}, {"member": "Mn"}, {"member": "Fe"}, {"member": "Co"}, {"member": "Cu", "r²SCAN": 0.71, "PBEsol": 0.75, "RPBE": 0.73}, {"member": "Zn", "r²SCAN": 0.7, "PBEsol": 0.76, "RPBE": 0.79}, {"member": "Ga", "r²SCAN": 0.02, "PBEsol": 0.07, "RPBE": 0.18}, {"member": "Ge", "r²SCAN": -0.54, "PBEsol": -0.54, "RPBE": -0.37}, {"member": "Y", "r²SCAN": 2.71, "PBEsol": 2.43, "RPBE": 2.52}, {"member": "Zr", "r²SCAN": 2.06, "PBEsol": 1.85, "RPBE": 1.94}, {"member": "Nb", "r²SCAN": 1.76, "PBEsol": 1.58, "RPBE": 1.62}, {"member": "Mo", "r²SCAN": 1.39, "PBEsol": 1.31, "RPBE": 1.28}, {"member": "Ru", "r²SCAN": -0.29, "PBEsol": -0.07, "RPBE": -0.17}, {"member": "Rh", "r²SCAN": -0.84, "PBEsol": -0.64, "RPBE": -0.7}, {"member": "Pd", "r²SCAN": -0.39, "PBEsol": -0.36, "RPBE": -0.33}, {"member": "Ag", "r²SCAN": 1.26, "PBEsol": 1.16, "RPBE": 1.25}, {"member": "In", "r²SCAN": 1.09, "PBEsol": 1.13, "RPBE": 1.27}, {"member": "Sn", "PBEsol": 0.47, "RPBE": 0.57}, {"member": "Sb", "r²SCAN": -0.29, "PBEsol": -0.37, "RPBE": -0.11}, {"member": "La", "r²SCAN": 2.8, "PBEsol": 2.45, "RPBE": 2.73}, {"member": "Hf", "r²SCAN": 2.17, "PBEsol": 1.9, "RPBE": 2.03}, {"member": "Ta", "r²SCAN": 1.95, "PBEsol": 1.73, "RPBE": 1.78}, {"member": "W", "r²SCAN": 1.82, "PBEsol": 1.67, "RPBE": 1.65}, {"member": "Re", "r²SCAN": 0.66, "PBEsol": 0.75, "RPBE": 0.68}, {"member": "Ir", "r²SCAN": -1.23, "PBEsol": -0.96, "RPBE": -1.05}, {"member": "Pt", "r²SCAN": -1.46, "PBEsol": -1.23, "RPBE": -1.26}, {"member": "Au", "r²SCAN": -0.14, "PBEsol": -0.08, "RPBE": -0.02}, {"member": "Bi", "r²SCAN": 1.0, "PBEsol": 0.89, "RPBE": 1.09}]}, {"quantity": "the guest's binding to the vacancy, positive where they attract, in eV", "methods_and_checks": ["Plane-wave PAW DFT, on paths that a learned potential proposed, in cells of 100 to 120 atoms that learned potentials quenched. The other methods are single points on them, and PBEsol's and RPBE's are scaled to their own volumes. This missed its check. In 14 cases in glasses of metals alone, changes between guests in the main method's mean activation over the host's own atom were set against those in measured activation energies of diffusion (Hahn et al., 1987; Dörner and Mehrer, 1991; Sharma et al., 1994; Faupel et al., 2003). They were off by a mean of 0.28 eV, or 99% of their measured size, and 3 of the 6 over 0.3 eV had the right sign. No barrier, binding, substitution energy or vacancy's energy was checked by itself. Sites differ, and one guest's barriers in one host scatter by a median 60% of their mean."], "members": [{"member": "Li", "r²SCAN": -0.1, "PBEsol": -0.1, "RPBE": -0.11}, {"member": "Be", "r²SCAN": 0.09, "PBEsol": 0.05, "RPBE": 0.07}, {"member": "B", "r²SCAN": 0.1, "PBEsol": 0.1, "RPBE": 0.08}, {"member": "Na", "r²SCAN": 0.19, "PBEsol": 0.16, "RPBE": 0.13}, {"member": "Mg", "r²SCAN": 0.26, "PBEsol": 0.25, "RPBE": 0.19}, {"member": "Al", "r²SCAN": 0.04, "PBEsol": -0.01, "RPBE": -0.01}, {"member": "Si", "PBEsol": 0.23, "RPBE": 0.2}, {"member": "P", "r²SCAN": 0.12, "PBEsol": 0.14, "RPBE": 0.09}, {"member": "V", "r²SCAN": -0.04, "PBEsol": -0.28, "RPBE": -0.2}, {"member": "Cr"}, {"member": "Mn"}, {"member": "Fe"}, {"member": "Co"}, {"member": "Cu", "r²SCAN": -0.01, "PBEsol": -0.02, "RPBE": -0.02}, {"member": "Zn", "r²SCAN": -0.01, "PBEsol": -0.03, "RPBE": -0.03}, {"member": "Ga", "r²SCAN": 0.15, "PBEsol": 0.13, "RPBE": 0.12}, {"member": "Ge", "r²SCAN": 0.26, "PBEsol": 0.25, "RPBE": 0.21}, {"member": "Y", "r²SCAN": 0.2, "PBEsol": 0.11, "RPBE": 0.12}, {"member": "Zr", "r²SCAN": 0.09, "PBEsol": -0.01, "RPBE": 0.05}, {"member": "Nb", "note": "Its record lists a doubt.", "r²SCAN": -0.07, "PBEsol": -0.27, "RPBE": -0.2}, {"member": "Mo", "r²SCAN": -0.1, "RPBE": -0.2}, {"member": "Ru", "r²SCAN": -0.06, "PBEsol": -0.08, "RPBE": -0.07}, {"member": "Rh", "r²SCAN": -0.07, "PBEsol": -0.1, "RPBE": -0.09}, {"member": "Pd", "r²SCAN": -0.13, "PBEsol": -0.2, "RPBE": -0.17}, {"member": "Ag", "r²SCAN": -0.12, "PBEsol": -0.2, "RPBE": -0.16}, {"member": "In", "r²SCAN": 0.22, "PBEsol": 0.18, "RPBE": 0.19}, {"member": "Sn", "PBEsol": 0.19, "RPBE": 0.2}, {"member": "Sb", "r²SCAN": 0.03, "PBEsol": -0.12, "RPBE": -0.02}, {"member": "La", "r²SCAN": 0.2, "PBEsol": 0.08, "RPBE": 0.11}, {"member": "Hf", "note": "Its record lists a doubt.", "r²SCAN": 0.17, "PBEsol": 0.04, "RPBE": 0.11}, {"member": "Ta", "r²SCAN": -0.06, "PBEsol": -0.2, "RPBE": -0.12}, {"member": "W", "r²SCAN": -0.07, "PBEsol": -0.22, "RPBE": -0.22}, {"member": "Re", "r²SCAN": -0.13, "PBEsol": -0.22, "RPBE": -0.18}, {"member": "Ir", "r²SCAN": -0.08, "PBEsol": -0.14, "RPBE": -0.1}, {"member": "Pt", "r²SCAN": -0.11, "PBEsol": -0.18, "RPBE": -0.14}, {"member": "Au", "r²SCAN": -0.11, "PBEsol": -0.19, "RPBE": -0.14}, {"member": "Bi", "r²SCAN": 0.31, "PBEsol": 0.18, "RPBE": 0.22}]}, {"quantity": "the hop's barrier, in eV", "methods_and_checks": ["Plane-wave PAW DFT, on paths that a learned potential proposed, in cells of 100 to 120 atoms that learned potentials quenched. The other methods are single points on them, and PBEsol's and RPBE's are scaled to their own volumes. This missed its check. In 14 cases in glasses of metals alone, changes between guests in the main method's mean activation over the host's own atom were set against those in measured activation energies of diffusion (Hahn et al., 1987; Dörner and Mehrer, 1991; Sharma et al., 1994; Faupel et al., 2003). They were off by a mean of 0.28 eV, or 99% of their measured size, and 3 of the 6 over 0.3 eV had the right sign. No barrier, binding, substitution energy or vacancy's energy was checked by itself. Sites differ, and one guest's barriers in one host scatter by a median 60% of their mean."], "members": [{"member": "Li", "r²SCAN": 0.17, "PBEsol": 0.18, "RPBE": 0.17}, {"member": "Be", "r²SCAN": 0.8, "PBEsol": 0.78, "RPBE": 0.76}, {"member": "B", "r²SCAN": 0.91, "PBEsol": 0.95, "RPBE": 0.89}, {"member": "Na", "r²SCAN": 0.12, "PBEsol": 0.13, "RPBE": 0.1}, {"member": "Mg", "r²SCAN": 0.25, "PBEsol": 0.31}, {"member": "Al", "r²SCAN": 0.57, "PBEsol": 0.54, "RPBE": 0.56}, {"member": "Si", "r²SCAN": 1.1, "PBEsol": 1.16, "RPBE": 1.04}, {"member": "P", "r²SCAN": 1.09, "PBEsol": 1.16, "RPBE": 1.06}, {"member": "V", "r²SCAN": 0.49, "PBEsol": 0.41, "RPBE": 0.44}, {"member": "Cr"}, {"member": "Mn"}, {"member": "Fe"}, {"member": "Co"}, {"member": "Ni", "r²SCAN": 0.6, "PBEsol": 0.59, "RPBE": 0.57}, {"member": "Cu", "r²SCAN": 0.55, "PBEsol": 0.55, "RPBE": 0.53}, {"member": "Zn", "r²SCAN": 0.54, "PBEsol": 0.52, "RPBE": 0.49}, {"member": "Ga", "r²SCAN": 0.83, "PBEsol": 0.78, "RPBE": 0.75}, {"member": "Ge", "r²SCAN": 0.96, "PBEsol": 1.03, "RPBE": 0.91}, {"member": "Y", "r²SCAN": 0.17, "PBEsol": 0.16, "RPBE": 0.14}, {"member": "Zr", "r²SCAN": 0.06, "PBEsol": 0.11, "RPBE": 0.07}, {"member": "Nb", "note": "Its record lists a doubt.", "PBEsol": 0.19, "RPBE": 0.22}, {"member": "Mo", "r²SCAN": 0.58, "PBEsol": 0.49, "RPBE": 0.54}, {"member": "Ru", "r²SCAN": 0.63, "PBEsol": 0.56, "RPBE": 0.58}, {"member": "Rh", "r²SCAN": 0.52, "PBEsol": 0.48, "RPBE": 0.47}, {"member": "Pd", "PBEsol": 0.4, "RPBE": 0.39}, {"member": "Ag", "r²SCAN": 0.26, "PBEsol": 0.23, "RPBE": 0.22}, {"member": "In", "r²SCAN": 0.33, "PBEsol": 0.35, "RPBE": 0.32}, {"member": "Sn", "r²SCAN": 0.49, "PBEsol": 0.48, "RPBE": 0.49}, {"member": "Sb", "r²SCAN": 0.6, "PBEsol": 0.68, "RPBE": 0.59}, {"member": "La", "r²SCAN": 0.16, "PBEsol": 0.15, "RPBE": 0.08}, {"member": "Hf", "note": "Its record lists a doubt.", "r²SCAN": 0.08, "PBEsol": 0.12, "RPBE": 0.08}, {"member": "Ta", "r²SCAN": 0.32, "PBEsol": 0.32, "RPBE": 0.36}, {"member": "W", "r²SCAN": 0.73, "PBEsol": 0.61, "RPBE": 0.62}, {"member": "Re", "r²SCAN": 0.75, "PBEsol": 0.66, "RPBE": 0.71}, {"member": "Ir", "r²SCAN": 0.67, "PBEsol": 0.63, "RPBE": 0.61}, {"member": "Pt", "r²SCAN": 0.53, "PBEsol": 0.51, "RPBE": 0.49}, {"member": "Au", "r²SCAN": 0.4, "PBEsol": 0.35, "RPBE": 0.36}, {"member": "Bi", "r²SCAN": 0.37, "PBEsol": 0.43, "RPBE": 0.36}]}, {"quantity": "the energy of forming the vacancy beside the guest and making the hop, over that for the host's own atom, in eV", "methods_and_checks": ["Plane-wave PAW DFT, on paths that a learned potential proposed, in cells of 100 to 120 atoms that learned potentials quenched. The other methods are single points on them, and PBEsol's and RPBE's are scaled to their own volumes. This missed its check. In 14 cases in glasses of metals alone, changes between guests in the main method's mean activation over the host's own atom were set against those in measured activation energies of diffusion (Hahn et al., 1987; Dörner and Mehrer, 1991; Sharma et al., 1994; Faupel et al., 2003). They were off by a mean of 0.28 eV, or 99% of their measured size, and 3 of the 6 over 0.3 eV had the right sign. No barrier, binding, substitution energy or vacancy's energy was checked by itself. Sites differ, and one guest's barriers in one host scatter by a median 60% of their mean."], "members": [{"member": "Li", "r²SCAN": -0.33, "PBEsol": -0.31, "RPBE": -0.29}, {"member": "Be", "r²SCAN": 0.11, "PBEsol": 0.14, "RPBE": 0.11}, {"member": "B", "r²SCAN": 0.22, "PBEsol": 0.26}, {"member": "Na", "r²SCAN": -0.67, "PBEsol": -0.62, "RPBE": -0.61}, {"member": "Mg", "r²SCAN": -0.61, "PBEsol": -0.52, "RPBE": -0.52}, {"member": "Al", "r²SCAN": -0.07, "PBEsol": -0.04, "RPBE": 0.0}, {"member": "Si", "r²SCAN": 0.26, "RPBE": 0.27}, {"member": "P", "r²SCAN": 0.37, "PBEsol": 0.43, "RPBE": 0.39}, {"member": "V", "r²SCAN": -0.06, "PBEsol": 0.11, "RPBE": 0.06}, {"member": "Cr"}, {"member": "Mn"}, {"member": "Fe"}, {"member": "Co"}, {"member": "Cu", "r²SCAN": -0.03, "PBEsol": -0.02, "RPBE": -0.03}, {"member": "Zn", "r²SCAN": -0.05, "PBEsol": -0.04, "RPBE": -0.05}, {"member": "Ga", "r²SCAN": 0.07, "PBEsol": 0.06, "RPBE": 0.05}, {"member": "Ge", "r²SCAN": 0.1, "PBEsol": 0.19, "RPBE": 0.12}, {"member": "Y", "r²SCAN": -0.63, "PBEsol": -0.53, "RPBE": -0.55}, {"member": "Zr", "r²SCAN": -0.62, "PBEsol": -0.47, "RPBE": -0.55}, {"member": "Nb", "note": "Its record lists a doubt.", "r²SCAN": -0.29, "PBEsol": -0.13, "RPBE": -0.15}, {"member": "Mo", "r²SCAN": 0.08, "PBEsol": 0.14, "RPBE": 0.17}, {"member": "Ru", "r²SCAN": 0.09, "PBEsol": 0.05, "RPBE": 0.07}, {"member": "Rh", "r²SCAN": -0.01, "PBEsol": -0.01, "RPBE": -0.01}, {"member": "Pd", "r²SCAN": -0.05, "PBEsol": 0.01, "RPBE": -0.02}, {"member": "Ag", "r²SCAN": -0.22, "PBEsol": -0.15, "RPBE": -0.2}, {"member": "In", "r²SCAN": -0.49, "PBEsol": -0.41, "RPBE": -0.44}, {"member": "Sn", "PBEsol": -0.3, "RPBE": -0.28}, {"member": "Sb", "r²SCAN": -0.03, "PBEsol": 0.2, "RPBE": 0.03}, {"member": "La", "r²SCAN": -0.64, "PBEsol": -0.52, "RPBE": -0.61}, {"member": "Hf", "note": "Its record lists a doubt.", "r²SCAN": -0.69, "PBEsol": -0.51, "RPBE": -0.6}, {"member": "Ta", "r²SCAN": -0.22, "PBEsol": -0.07, "RPBE": -0.1}, {"member": "W", "r²SCAN": 0.2, "RPBE": 0.27}, {"member": "Re", "r²SCAN": 0.28, "PBEsol": 0.29, "RPBE": 0.32}, {"member": "Ir", "r²SCAN": 0.14, "PBEsol": 0.18, "RPBE": 0.14}, {"member": "Pt", "r²SCAN": 0.04, "PBEsol": 0.11, "RPBE": 0.06}, {"member": "Au", "r²SCAN": -0.09, "PBEsol": -0.05, "RPBE": -0.08}, {"member": "Bi", "r²SCAN": -0.54, "RPBE": -0.43}]}]}